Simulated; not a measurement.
{"formula": "GdRuB2", "space_group": "Pnma", "property": "electric field gradients and quadrupole couplings", "method": {"name": "r²SCAN", "program": "dft", "known_error": "In our tests on 74 crystals, none a known magnet or with a U, 83 quadrupole couplings lay typically 10% from the measured ones, but small ones can be far off, and in four salts with nearly degenerate d orbitals Fe's Mössbauer splittings were mostly 1.6 to 3 times too large."}, "notes": ["The gradients are for atoms at rest. Vzz is the tensor's principal value of largest size. A coupling is the size of eQVzz/h, for the isotope's tabulated quadrupole moment Q (Stone, IAEA, INDC(NDS)-0833, 2021).", "Spin–orbit coupling is left out, which can move the gradients at and beside Gd. In our tests it moved some heavy elements' by next to nothing, and Bi's in Bi₂Se₃ by over half.", "The gradient at Gd is less sure than the known error says: in our tests on three metals, Gd's was 0.4 to 1.6 times the measured one.", "The gradients are those of the magnetic state, whose order, uneven filling of the orbitals or slight distortion can give a site a gradient or an asymmetry that the structure's symmetry forbids. Where it makes a site's atoms differ, the largest is given. An NQR line leaves out the hyperfine field of that order, which would split it.", "The remaining notes are on the crystal's structure and ground state.", "r²SCAN can give a metal moments that are too large, or that the real one lacks, and can choose the wrong order."], "caution": "Some of these results are doubtful; see the notes after them.", "values": {"sites": {"Gd": {"Vzz_1e21_V_per_m2": 10.1, "asymmetry": 0.49, "isotope": "155Gd", "quadrupole_coupling_size_MHz": 312, "highest_NQR_line_MHz": 162}, "Ru": {"Vzz_1e21_V_per_m2": 8.22, "asymmetry": 0.6, "isotope": "101Ru", "quadrupole_coupling_size_MHz": 91.5, "highest_NQR_line_MHz": 25.9}, "B": {"Vzz_1e21_V_per_m2": 0.28, "asymmetry": 0.91, "Vzz_axis": "at 79° to its shortest bond (to B)", "isotope": "11B", "quadrupole_coupling_size_MHz": 0.273, "highest_NQR_line_MHz": 0.154}}}, "structure": {"cell": {"a": 5.913, "b": 5.338, "c": 6.404}, "sites": [["Gd", "4c", 0.0089, 0.25, 0.1607], ["Ru", "4c", 0.1852, 0.25, 0.6857], ["B", "8d", 0.126, 0.5856, 0.4606]], "relaxed_in": "r²SCAN", "starting_structure": "a calculated one from the Open Quantum Materials Database"}, "ground_state": {"method": "r²SCAN", "program": "dft", "energy_above_hull_meV_per_atom": 11, "magnetic_order": "ferromagnetic"}, "notes_on_the_results": {"notes": ["By Löwdin's projections, B's p orbital along the axis of Vzz holds 0.85 electrons, and the two across it 0.86 each on average. These counts move charge from anions to cations, so they compare only between sites with like neighbours, and to about 0.03 electron. In our tests an imbalance of under 0.2 electron followed the gradient poorly.", "At Gd and Ru, a coarser mesh of k-points may change the gradient by up to a quarter, or by 0.04 × 10²¹ V/m² where it is small.", "Where the asymmetry is near 1, Vzz's sign and axis say little."]}, "run_times": {"this_property": ["r²SCAN single point with electric field gradients, 2 runs (16 atoms, spin-polarised): 47 s (448 k-points) and 1.9 min (900 k-points) on 16 vCPUs (AMD EPYC).", "r²SCAN single point (16 atoms, 448 k-points, spin-polarised): 56 s on 16 vCPUs (AMD EPYC).", "Together these used 59 vCPU-minutes."]}}